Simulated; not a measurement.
{"formula": "V2RuIr", "space_group": "Immm", "property": "plasma frequency and Fermi velocity", "method": {"name": "r²SCAN", "program": "The DFT code and BoltzTraP2 26.3.1", "known_error": "In our tests on 28 metals, its plasma frequencies missed the measured ones by 13% in the median and were mostly too high, most of all in the magnets Fe and FeSn, at 1.7 and 2.6 times the measured."}, "notes": ["BoltzTraP2 interpolated the bands from 1096 irreducible k-points. The sums over the Fermi surface are at 300 K, without spin–orbit coupling. The plasma frequency is Drude's, unscreened. All electrons are taken to have one mean free path λ, which isn't calculated. Correlations that make electrons heavier are left out.", "These are the figures of the magnetic order that is given, and can change much with that order.", "The remaining notes are on the crystal's structure and ground state.", "r²SCAN can give a metal moments that are too large, or that the real one lacks, and can choose the wrong order."], "values": {"plasma_frequency_eV": 3.34, "rms_fermi_velocity_1e5_m_per_s": 3.46, "resistivity_times_mean_free_path_1e-16_ohm_m2": 18.2, "lowest_plasma_frequency_eV": 2.77, "highest_plasma_frequency_eV": 4.05, "resistivity_times_mean_free_path_along_best_axis_1e-16_ohm_m2": 13.3, "resistivity_times_mean_free_path_along_worst_axis_1e-16_ohm_m2": 24.3}, "structure": {"cell": {"a": 5.679, "b": 5.789, "c": 6.603}, "sites": [["V", "8n", 0.2479, 0.2851, 0], ["Ru", "4i", 0, 0, 0.2215], ["Ir", "4j", 0.5, 0, 0.2173]], "relaxed_in": "r²SCAN", "starting_structure": "a calculated one from the Alexandria database"}, "ground_state": {"method": "r²SCAN", "program": "dft", "energy_above_hull_meV_per_atom": 0, "magnetic_order": "antiferromagnetic"}, "notes_on_the_results": {"notes": ["The plasma frequency is 4.05 eV along a, 3.05 along c and 2.77 along b, with a root mean square of 3.34. On their own k-mesh, these sums have 0.48 states per eV and atom at the Fermi level.", "The resistivity times λ is 13.3 × 10⁻¹⁶ Ω m² along a, 20.7 along c and 24.3 along b, with a harmonic mean of 18.2."]}, "run_times": {"this_property": ["r²SCAN single point with band energies, 10 runs (16 atoms, 432 k-points, spin-polarised): from 25 s (bands at 72 k-points) to 2.5 min (bands at 320 k-points) on 16 vCPUs, summing to 15 min.", "BoltzTraP2, band interpolation and Boltzmann transport, 4 runs (16 atoms, 22 bands): from 4 s (72 irreducible k-points) to 14 s (1,096 irreducible k-points) on 4 vCPUs (Intel Xeon), summing to 30 s.", "Together these used 4.1 vCPU-hours."]}}